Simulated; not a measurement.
{"formula": "Nb6C3N", "space_group": "R3", "property": "plasma frequency and Fermi velocity", "method": {"name": "r²SCAN", "program": "The DFT code and BoltzTraP2 26.3.1", "known_error": "In our tests on 28 metals, its plasma frequencies missed the measured ones by 13% in the median and were mostly too high, most of all in the magnets Fe and FeSn, at 1.7 and 2.6 times the measured."}, "notes": ["BoltzTraP2 interpolated the bands from 294 irreducible k-points. The sums over the Fermi surface are at 300 K, without spin–orbit coupling. The plasma frequency is Drude's, unscreened. All electrons are taken to have one mean free path λ, which isn't calculated. Correlations that make electrons heavier are left out."], "values": {"plasma_frequency_eV": 3.21, "rms_fermi_velocity_1e5_m_per_s": 2.94, "resistivity_times_mean_free_path_1e-16_ohm_m2": 15.3, "lowest_plasma_frequency_eV": 3.0, "highest_plasma_frequency_eV": 3.6, "resistivity_times_mean_free_path_along_best_axis_1e-16_ohm_m2": 12.2, "resistivity_times_mean_free_path_along_worst_axis_1e-16_ohm_m2": 17.6}, "structure": {"cell": {"a": 5.427, "c": 15.123}, "sites": [["Nb", "9b", 0.0016, 0.3262, 0], ["Nb", "9b", 0.002, 0.6771, 0.4999], ["C", "3a", 0, 0, 0.091], ["C", "3a", 0, 0, 0.5909], ["C", "3a", 0, 0, 0.9093], ["N", "3a", 0, 0, 0.4084]], "relaxed_in": "r²SCAN", "starting_structure": "a calculated one from the Alexandria database"}, "ground_state": {"method": "r²SCAN", "program": "dft", "energy_above_hull_meV_per_atom": 42, "magnetic_order": "none"}, "notes_on_the_results": {"notes": ["The plasma frequency is 3.00 eV in the ab plane and 3.60 along c, with a root mean square of 3.21. On their own k-mesh, these sums have 0.59 states per eV and atom at the Fermi level.", "The resistivity times λ is 17.6 × 10⁻¹⁶ Ω m² in the ab plane and 12.2 along c, with a harmonic mean of 15.3."]}, "run_times": {"this_property": ["r²SCAN single point with band energies, 3 runs (10 atoms, 432 k-points): from 6 s (bands at 114 k-points) to 14 s (bands at 294 k-points) on 16 vCPUs, summing to 31 s.", "BoltzTraP2, band interpolation and Boltzmann transport, 2 runs (10 atoms, 6 bands): 3 s (294 irreducible k-points) and 4 s (114 irreducible k-points) on 4 vCPUs (AMD EPYC).", "Together these used 8.7 vCPU-minutes."]}}